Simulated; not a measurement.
{"formula": "TiV4Ru5", "space_group": "P4/mmm", "property": "Mössbauer parameters", "of": {"nucleus": "99Ru"}, "method": {"name": "r²SCAN", "program": "dft", "known_error": "In our tests its isomer shifts missed 11 measured ones by 0.06 mm/s on average, of a range of 1.9."}, "notes": ["The parameters are for atoms at rest. Velocities are for the γ ray of 89.4 keV. The coupling is eQVzz, for the excited level's tabulated quadrupole moment Q of +231 mb (Stone, IAEA, INDC(NDS)-0833, 2021). A site's number counts its element's sites in the structure's order.", "The hyperfine field rests on the calculated magnetic order, leaves out its orbital and dipolar parts, which can be as large, and isn't given as a value. In our tests on two oxides, with parallel spins, it was 0.9 and 2.9 times the measured one.", "The isomer shift is against Ru metal, from the density at the nucleus by a straight line that is fitted to the measured shifts of 11 sites. Four of those are complex ions, which we calculated in salts of our own choice. We haven't compared this nucleus's calculated couplings with measured ones.", "The gradients are those of the magnetic state, whose order, uneven filling of the orbitals or slight distortion can give a site a gradient or an asymmetry that the structure's symmetry forbids.", "The remaining notes are on the crystal's structure and ground state.", "r²SCAN can give a metal moments that are too large, or that the real one lacks, and can choose the wrong order."], "caution": "The crystal's structure or ground state is in some doubt; see the notes after the results.", "structure": {"cell": {"a": 3.01, "c": 15.045}, "sites": [["Ti", "1a", 0, 0, 0], ["V", "2g", 0, 0, 0.2027], ["V", "2g", 0, 0, 0.4012], ["Ru", "1d", 0.5, 0.5, 0.5], ["Ru", "2h", 0.5, 0.5, 0.1023], ["Ru", "2h", 0.5, 0.5, 0.3018]], "relaxed_in": "r²SCAN", "starting_structure": "a calculated one from the Alexandria database"}, "values": {"sites": {"Ru1": {"isomer_shift_mm_per_s": 0.07, "quadrupole_coupling_mm_per_s": -0.1, "Vzz_1e21_V_per_m2": -1.24, "asymmetry": 0, "Vzz_axis": "along c", "contact_hyperfine_field_T": null}, "Ru2": {"isomer_shift_mm_per_s": 0.06, "quadrupole_coupling_mm_per_s": 0.14, "Vzz_1e21_V_per_m2": 1.78, "asymmetry": 0, "Vzz_axis": "along c", "contact_hyperfine_field_T": null}, "Ru3": {"isomer_shift_mm_per_s": 0.06, "quadrupole_coupling_mm_per_s": -0.06, "Vzz_1e21_V_per_m2": -0.82, "asymmetry": 0, "Vzz_axis": "along c", "contact_hyperfine_field_T": null}}, "mean_isomer_shift_mm_per_s": 0.06}, "ground_state": {"method": "r²SCAN", "program": "dft", "energy_above_hull_meV_per_atom": 27, "magnetic_order": "ferromagnetic", "kind_of_order_is_decided_in_this_method": false}, "notes_on_the_results": {"notes": ["At Ru1 the calculation gives a contact hyperfine field of −3.3 T, counted as positive along the crystal's net spin moment.", "At Ru2 the calculation gives a contact hyperfine field of −4.2 T, counted as positive along the crystal's net spin moment.", "At Ru3 the calculation gives a contact hyperfine field of −4.5 T, counted as positive along the crystal's net spin moment.", "By Löwdin's projections, Ru1's d orbitals hold 7.35 electrons, and dxy + dx²−y² − (dxz + dyz)/2 − dz² is −0.02, with z along the axis of Vzz; Ru2's d orbitals hold 7.39 electrons, and dxy + dx²−y² − (dxz + dyz)/2 − dz² is +0.02, with z along the axis of Vzz; Ru3's d orbitals hold 7.36 electrons, and dxy + dx²−y² − (dxz + dyz)/2 − dz² is −0.01, with z along the axis of Vzz. These counts move charge from anions to cations, so they compare only between sites with like neighbours, and to about 0.03 electron. A positive imbalance makes Vzz more positive, but uneven p orbitals, which aren't counted, often outweigh it.", "The remaining notes are on the crystal's structure and ground state.", "The magnetic order is undecided, since the lowest states are too close to rank with confidence."]}, "run_times": {"this_property": ["r²SCAN single point with electric field gradients, 2 runs (10 atoms, spin-polarised): 42 s (1,350 k-points) and 61 s (2,888 k-points) on 16 vCPUs (AMD EPYC).", "r²SCAN single point (10 atoms, 676 k-points, spin-polarised): 30 s on 16 vCPUs (AMD EPYC).", "Together these used 35 vCPU-minutes."]}}